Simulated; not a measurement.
{"formula": "Cs6OCl4", "space_group": "R-3c", "property": "lattice thermal conductivity", "of": {"temperature_K": 300}, "method": {"name": "the phonons' Boltzmann equation with three-phonon, four-phonon and isotope scattering, and wave-like tunnelling between branches, on forces from r²SCAN+rVV10", "program": "The DFT code, phono3py 4.13 and FourPhonon 1.3, with our own scripts for the force constants", "known_error": "In our tests near 300 K, some in PBEsol, crystals that were too anharmonic for this method or had imaginary modes came out at 0.3 to 4 times the measured value."}, "notes": ["An element's sites are numbered in the order in which the structure lists them.", "Wavevectors q are in the reciprocal axes of the conventional cell.", "The remaining notes are on the crystal's structure and ground state.", "The gap in r²SCAN+rVV10 is typically 20 to 30% too narrow, by our tests."], "caution": "Some of these results are doubtful; see the notes after them.", "values": {"conductivity_W_per_m_K": null}, "structure": {"cell": {"a": 13.091, "c": 16.623}, "sites": [["Cs", "36f", 0.0334, 0.1907, 0.4008], ["O", "6b", 0, 0, 0], ["Cl", "6a", 0, 0, 0.25], ["Cl", "18e", 0.3834, 0, 0.25]], "relaxed_in": "r²SCAN+rVV10", "starting_structure": "a measured one from the Crystallography Open Database"}, "ground_state": {"method": "r²SCAN+rVV10", "program": "dft", "energy_above_hull_meV_per_atom": 7, "magnetic_order": "none"}, "notes_on_the_results": {"notes": ["The conductivity isn't settled, since in displacements as large as thermal motion's at 300 K the cubic forces are 30.8% of the harmonic ones, and we trust force constants of the lattice at rest only up to 30%. The fitted force constants give no imaginary phonon.", "Its phonons' widths are on average 11.5% of their frequencies, where we trust this perturbation theory only up to 8%. The solution itself came to 0.39 W/(m K), as a mean over directions. That and the figures below may be far off, and count as no values. In our tests, crystals that were too anharmonic mostly came out at 0.4 to 0.9 times their measured conductivities, but CuI at 4 times. The force constants were fitted to the forces in 64 randomly displaced supercells, with Born charges found by perturbation theory with r²SCAN.", "By direction, the solution came to 0.35 W/(m K) in the plane of a and b, and 0.48 along c.", "The heat capacity is 1.08 MJ/(m³ K). In displacements as large as classical thermal motion's, the cubic forces are 31% of the harmonic ones. The strongest bonds set that figure, which says little of a loosely held atom. Over all the modes, most of which carry little heat, the phonons' widths are on average 11.5% of their frequencies. Four-phonon collisions make 17% of the scattering of those that carry the heat.", "Half of the heat is carried by phonons below 20 cm⁻¹, and nine tenths below 63, in a spectrum that reaches 262 and whose widest gap runs from 172 to 217. Half is carried by free paths of over 11 nm, in modes that hold 0.79% of the heat capacity. Half is carried by phonons that are faster than 1.3 km/s, and half by those that live longer than 7.2 ps. These medians follow whichever modes still carry the heat, so more scattering can raise them.", "By frequency, in steps of 20 cm⁻¹ from zero, the shares of the heat are 52, 31, 6, 5, 0 and 1%, with 5% above 120. By branch, counted from the lowest at each wavevector, the first 6 carry 23, 24, 18, 5, 10 and 1%, and the other 60 together 19%.", "These are the 8 modes with the largest shares of the heat on this mesh of 375 wavevectors, each with its number of equivalent wavevectors, its frequency, speed and lifetime, and their joint share: branch 3 at q = (1/5, 0, 0), ×6, 15 cm⁻¹, 2.4 km/s, 13 ps, 4.6%; branch 3 at q = (0, 0, 1/5), ×2, 11 cm⁻¹, 2.8 km/s, 35 ps, 3.6%; branch 3 at q = (1/5, 0, 1/5), ×6, 18 cm⁻¹, 2.5 km/s, 12 ps, 3.6%; branch 2 at q = (1/5, 0, 0), ×6, 9 cm⁻¹, 1.5 km/s, 24 ps, 3.5%; branch 1 at q = (1/5, 0, 0), ×6, 8 cm⁻¹, 1.4 km/s, 31 ps, 3.4%; branch 1 at q = (0, 1/5, 1/5), ×6, 10 cm⁻¹, 1.4 km/s, 29 ps, 2.6%; branch 2 at q = (1/5, 0, 1/5), ×6, 11 cm⁻¹, 1.4 km/s, 26 ps, 2.5%; branch 2 at q = (0, 1/5, 1/5), ×6, 10 cm⁻¹, 1.3 km/s, 28 ps, 2.4%. The modes nearest Γ also stand for the longer waves that the mesh misses, so their shares, and those of the lowest frequencies, depend on the mesh. The four-phonon rates are sampled at random, so the lifetime and share of a mode that is scattered mostly that way can be far off.", "It would be 16% higher without four-phonon scattering, the same with one isotope of each element, and the same by relaxation times. Tunnelling between modes gives 32% of it, or 0.13 W/(m K), which is left out of the shares of the heat above. Our own correction for the longest sound waves, which phono3py's mesh samples poorly, gives 9% of the conductivity. In grains of 100 nm, whose walls scatter every phonon, it is 0.35 W/(m K), or 90% as much. That includes 0.13 W/(m K) of tunnelling, which was calculated again with the walls' scattering added to the modes' widths. Of the heat in those grains, tunnelling aside, half is carried below 22 cm⁻¹ and nine tenths below 67, and the lowest three branches carry 60%. With tunnelling, the conductivity within such a grain is 0.31 W/(m K) along a, 0.31 along b and 0.42 along c. Tunnelling isn't calculated again for the mean values without four-phonon scattering and with one isotope of each element, but is held at 0.13 W/(m K).", "By the fitted force constants, the lowest optical mode at Γ is 19 cm⁻¹, with 77% of its kinetic energy on Cs and 23% on Cl (15% on Cl1); and the lowest mode of the waves that double the cell, at q = (1/2, 0, 1/2), is 22 cm⁻¹, with 81% of its kinetic energy on Cs and 17% on Cl. Under 40 cm⁻¹ the fit can be off by tens of cm⁻¹, and can hide a weak instability. A mode can be low because its atoms are heavy, so these shares needn't show which atom is held most loosely.", "At 300 K its phonons are strongly damped. Heat then also shifts their frequencies, which is left out, and can change the value by a third or more.", "A separate calculation of its harmonic spectrum, by frozen waves, found no imaginary mode at its own wavevectors."]}, "run_times": {"this_property": ["Drawing of randomly displaced supercells: 2 s on 4 vCPUs (AMD EPYC).", "r²SCAN+rVV10 single point, 68 runs: from 8 s (66 atoms, 1 k-point) to 47 s (110 atoms, 4 k-points) on 16 vCPUs (AMD EPYC), summing to 23 min.", "r²SCAN DFPT permittivity and Born charges with their ground state (22 atoms, 3×3×3 k-mesh, further k-points of its own for the field's response): 26 s on 16 vCPUs (AMD EPYC).", "phono3py and FourPhonon, phonon Boltzmann transport with three-phonon scattering and randomly sampled four-phonon processes, after a fit of force constants to given forces (22 atoms, 375 three-phonon q-points): 6.1 min on 16 vCPUs (AMD EPYC).", "Together these used 7.8 vCPU-hours."]}}